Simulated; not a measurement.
{"subject": "Diffusion of Ag along the coincidence interface of Cu(111) with W(110)", "series": ["Solutes and the host's own atoms diffusing along the coincidence interface of Cu(111) with W(110), in which the moving element changes", "Diffusion of Ag along interfaces of Cu (fcc), in which the liner or cap changes"], "method": "Plane-wave PAW r²SCAN in our DFT code, at a cutoff of 450 eV, with no spin–orbit coupling, zero-point energy, tunnelling or entropy. The periodic cell has 184 sites and one defect, 8.8 Å from its images. Its size is fixed, as are the atoms at its second interface, 12.6 Å away through the Cu and 9.0 Å on the other side. The perfect crystal's cell has 108 sites, and meshes that are about as dense. A learned potential proposed the defect's forms and the hops between them, some of several atoms at once, from 4.5 Å into the Cu, where heights are negative, to 1.0 Å beyond the interface. The guest wasn't tried on the sites of the W or inside that, where it may lie lower. An optimiser of ours then relaxed on r²SCAN's forces the forms that might be lowest, and the forms and saddles of the lowest routes, aiming at 0.03 eV/Å, on 3 k-points and with a Gaussian smearing of 0.25 eV. Those runs had no spin. It passed by those of the host's hops that the potential, corrected by the case's DFT results, put about 0.3 eV or more under their route's top. For some lesser hop it found only a path that stays under the route's top, and no saddle. Hops in which atoms pass from site to site in a ring round the cell were left out. Each relaxed hop was traced from end to end, in steps that move no atom by more than about 1 Å, so a short one may have no points but its ends and its top. No frequencies were calculated. Each energy is a single point on 24 k-points, with a search for lower electronic states, extrapolated from a smearing of 0.15 eV. There the program solves a few k-points and interpolates to the rest, and the search's trials take a coarser mesh. The other methods are such single points on r²SCAN's deciding structures, on 24 k-points, scaled to their own volume of Cu: PBEsol (360 eV, lengths × 0.9964) and RPBE (360 eV, lengths × 1.0269). Lengths, charges and moments are r²SCAN's. A route is a chain of hops that carries Ag on without end, at least partly along the named direction, and its migration barrier is its highest point over that defect's lowest form. A guest and its vacancy or extra atom travel together, within about half the cell's width, so routes on which they part are left out. Each activation energy counts from the lowest state in its own cell, so where the interface binds the mover it can have a higher one than the crystal and still carry more. An activation energy adds the cost of forming that defect from the lowest state of Ag in the same cell, with the host's atoms taken from or given to the perfect crystal.", "known_errors": "In random cases without a gap, a second search, twice as hard and on another potential, changed the easiest direction's value by 0.03 eV on average (2% of the mean value), and by over 0.1 eV in 4 of 32, and the other direction's by 0.02 eV on average (1% of the mean value), and by over 0.1 eV in 3 of 32. In tests, mostly of metals' grain boundaries, a new search in a cell of about twice the area changed the easiest direction's value by 0.15 eV on average (8% of the mean value), and by over 0.1 eV in 7 of 12, and the other direction's by 0.13 eV on average (6% of the mean value), and by over 0.1 eV in 3 of 11. One ordered boundary or interface at 0 K isn't a real one, which is more disordered and has many routes.", "lab_check": "This sort missed its lab check, of activation energies along wires' interfaces. Differences between liners or caps were off by 0.39 eV, or 128% of their measured size. Real liners and caps are often amorphous, and ours are crystals.", "clean_interface": {"method": "r²SCAN", "surface_cells_of_wire_and_partner": [10, 8], "angle_between_their_shortest_lattice_vectors_deg": 5.3, "wire_strain_percent": 0, "partner_principal_strains_percent": [-0.3, -2.3], "wire_thickness_A": 12.6, "partner_thickness_A": 9.0, "wire_atoms_in_a_full_layer": 20, "wire_atoms_added_at_the_interface": 0, "wires_outer_layers": [{"atoms": 20, "spacing_from_the_partners_first_layer_A": 2.25}], "pairs_across_the_interface": {"Cu-W": {"shortest_A": 2.62, "within_3.53_A": {"pairs_per_nm2": 57.8, "mean_A": 2.87}}}, "work_of_separation_J_m2": 3.78, "work_of_parting_one_layer_within_the_wire_J_m2": 3.18, "found_by": "learned potentials' searches over translations and the number of the wire's atoms, with the lowest forms relaxed in r²SCAN. The orientation and termination were chosen, and the interface was kept sharp."}, "in_the_perfect_crystal": [{"defect": "Ag on a site", "searched": {"PET-MAD": {"starts": 5, "forms": 1}, "r²SCAN": {"forms": 1}}, "forms": [{"form": "A", "Ag": {"neighbours_A": {"Cu": [2.59, 2.59, 2.59, 2.59, 2.59, 2.59, 2.59, 2.59, 2.59, 2.59, 2.59, 2.59]}, "next_atom_beyond_those_A": 3.57, "Voronoi_volume_A3": 12.3, "from_the_nearest_Cu_site_A": 0.0, "Bader_charge_e": -0.17}, "over_the_lowest_form_eV": {"r²SCAN": 0.0}}], "lowest_form_over_the_lowest_state_of_Ag_here_eV": {"r²SCAN": 0.0, "PBEsol": 0.0, "RPBE": 0.0}}, {"defect": "Ag in place of Cu, with one Cu vacancy", "searched": {"PET-MAD": {"starts": 20, "forms": 6, "paths": 13}, "r²SCAN": {"forms": 2, "paths": 2, "further_tops_looked_at": 1}}, "forms": [{"form": "A", "Ag": {"neighbours_A": {"Cu": [2.55, 2.55, 2.55, 2.55, 2.59, 2.59, 2.63, 2.64, 2.64, 2.64, 2.69]}, "next_atom_beyond_those_A": 3.43, "Voronoi_volume_A3": 13.5, "from_the_nearest_Cu_site_A": 0.14, "Bader_charge_e": -0.15}, "emptiest_Cu_site_before_it_was_emptied": {"neighbours_A": {"Cu": [2.53, 2.53, 2.53, 2.53, 2.53, 2.53, 2.53, 2.53, 2.53, 2.53, 2.53, 2.53]}, "next_atom_beyond_those_A": 3.58, "Voronoi_volume_A3": 11.4}, "nearest_atom_to_that_site_now_A": 2.38, "Ag_to_that_A": 2.38, "over_the_lowest_form_eV": {"r²SCAN": 0.0}}, {"form": "B", "Ag": {"neighbours_A": {"Cu": [2.58, 2.59, 2.59, 2.59, 2.59, 2.59, 2.6, 2.6, 2.6, 2.6, 2.6, 2.6]}, "next_atom_beyond_those_A": 3.56, "Voronoi_volume_A3": 12.3, "from_the_nearest_Cu_site_A": 0.02, "Bader_charge_e": -0.17}, "emptiest_Cu_site_before_it_was_emptied": {"neighbours_A": {"Cu": [2.53, 2.53, 2.53, 2.53, 2.53, 2.53, 2.53, 2.53, 2.53, 2.53, 2.53, 2.53]}, "next_atom_beyond_those_A": 3.58, "Voronoi_volume_A3": 11.4}, "nearest_atom_to_that_site_now_A": 2.45, "Ag_to_that_A": 4.36, "over_the_lowest_form_eV": {"r²SCAN": 0.15}}], "lowest_form_over_the_lowest_state_of_Ag_here_eV": {"r²SCAN": 1.0, "PBEsol": 1.11, "RPBE": 0.87}, "main_hops": [{"hop": 1, "between_forms": ["A", "A"], "atoms_that_move_A": [["Ag", 2.24]], "Ag_at_the_top": {"neighbours_A": {"Cu": [2.44, 2.44, 2.44, 2.44, 2.77, 2.77, 2.77, 2.77]}, "next_atom_beyond_those_A": 3.3, "Voronoi_volume_A3": 15.3, "Bader_charge_e": -0.05}, "top_over_its_two_ends_eV": {"r²SCAN": [0.63, 0.63]}, "top_over_the_lowest_form_eV": {"r²SCAN": 0.63}}, {"hop": 2, "between_forms": ["A", "B"], "atoms_that_move_A": [["Cu", 2.43]], "Cu_at_the_top": {"neighbours_A": {"Cu": [2.34, 2.34, 2.34, 2.34]}, "next_atom_beyond_those_A": 2.72, "Voronoi_volume_A3": 14.4, "Bader_charge_e": 0.08}, "top_over_its_two_ends_eV": {"r²SCAN": [0.8, 0.65]}, "top_over_the_lowest_form_eV": {"r²SCAN": 0.8}}], "lowest_route_in_any_direction": {"hops_in_a_repeat": 7, "repeat_A": 2.53, "highest_hop": 2, "migration_barrier_eV": {"r²SCAN": 0.8, "PBEsol": 0.81, "RPBE": 0.69}}}, {"defect": "Ag as an interstitial, or on a site beside an interstitial Cu atom", "not_calculated": "The learned potential put this defect's forms, and any routes that it found, over 1 eV above another's."}], "at_the_interface": [{"defect": "Ag on a site", "searched": {"PET-MAD": {"starts": 26, "forms": 10}, "r²SCAN": {"forms": 5}}, "forms": [{"form": "A", "Ag": {"height_A": -3.13, "neighbours_A": {"Cu": [2.57, 2.57, 2.58, 2.6, 2.6, 2.6, 2.6, 2.61, 2.61, 2.62, 2.63, 2.72]}, "next_atom_beyond_those_A": 3.4, "Voronoi_volume_A3": 12.5, "from_the_nearest_Cu_site_A": 0.04, "Bader_charge_e": -0.17}, "over_the_lowest_form_eV": {"r²SCAN": 0.0}}, {"form": "B", "Ag": {"height_A": -3.17, "neighbours_A": {"Cu": [2.56, 2.57, 2.58, 2.58, 2.58, 2.59, 2.61, 2.61, 2.61, 2.62, 2.64, 2.68]}, "next_atom_beyond_those_A": 3.44, "Voronoi_volume_A3": 12.4, "from_the_nearest_Cu_site_A": 0.05, "Bader_charge_e": -0.18}, "over_the_lowest_form_eV": {"r²SCAN": 0.04}}, {"form": "C", "Ag": {"height_A": -3.22, "neighbours_A": {"Cu": [2.55, 2.56, 2.56, 2.57, 2.58, 2.58, 2.59, 2.6, 2.62, 2.62, 2.64, 2.67]}, "next_atom_beyond_those_A": 3.53, "Voronoi_volume_A3": 12.4, "from_the_nearest_Cu_site_A": 0.04, "Bader_charge_e": -0.18}, "over_the_lowest_form_eV": {"r²SCAN": 0.07}}], "lowest_form_over_the_lowest_state_of_Ag_here_eV": {"r²SCAN": 0.0, "PBEsol": 0.0, "RPBE": 0.0}}, {"defect": "Ag in place of Cu, with one Cu vacancy", "searched": {"PET-MAD": {"starts": 292, "forms": 218, "paths": 660}, "r²SCAN": {"forms": 36, "paths": 20, "further_tops_looked_at": 32}}, "forms": [{"form": "A", "Ag": {"height_A": -2.97, "neighbours_A": {"Cu": [2.52, 2.55, 2.55, 2.58, 2.59, 2.66, 2.67, 2.68, 2.69, 2.71, 2.74, 3.04, 3.07]}, "next_atom_beyond_those_A": 3.68, "Voronoi_volume_A3": 13.5, "from_the_nearest_Cu_site_A": 0.29, "Bader_charge_e": -0.14}, "emptiest_Cu_site_before_it_was_emptied": {"height_A": -1.17, "neighbours_A": {"Cu": [2.38, 2.38, 2.49, 2.52, 2.53, 2.53, 2.54, 2.67, 2.67], "W": [2.65, 2.65]}, "next_atom_beyond_those_A": 3.47, "Voronoi_volume_A3": 12.1}, "nearest_atom_to_that_site_now_A": 2.0, "Ag_to_that_A": 2.2, "over_the_lowest_form_eV": {"r²SCAN": 0.0}}, {"form": "B", "Ag": {"height_A": -2.93, "neighbours_A": {"Cu": [2.53, 2.55, 2.56, 2.58, 2.6, 2.67, 2.69, 2.69, 2.7, 2.71, 2.74, 2.99, 3.04]}, "next_atom_beyond_those_A": 3.71, "Voronoi_volume_A3": 13.6, "from_the_nearest_Cu_site_A": 0.26, "Bader_charge_e": -0.13}, "emptiest_Cu_site_before_it_was_emptied": {"height_A": -1.11, "neighbours_A": {"Cu": [2.38, 2.44, 2.49, 2.52, 2.52, 2.57, 2.62, 2.63, 2.67], "W": [2.63, 2.67]}, "next_atom_beyond_those_A": 3.14, "Voronoi_volume_A3": 12.2}, "nearest_atom_to_that_site_now_A": 1.81, "Ag_to_that_A": 2.26, "over_the_lowest_form_eV": {"r²SCAN": 0.02}}, {"form": "C", "Ag": {"height_A": -3.11, "neighbours_A": {"Cu": [2.55, 2.57, 2.58, 2.59, 2.6, 2.61, 2.61, 2.63, 2.63, 2.63, 2.65, 2.75]}, "next_atom_beyond_those_A": 3.35, "Voronoi_volume_A3": 12.6, "from_the_nearest_Cu_site_A": 0.04, "Bader_charge_e": -0.17}, "emptiest_Cu_site_before_it_was_emptied": {"height_A": -1.17, "neighbours_A": {"Cu": [2.38, 2.38, 2.49, 2.52, 2.53, 2.53, 2.54, 2.67, 2.67], "W": [2.65, 2.65]}, "next_atom_beyond_those_A": 3.47, "Voronoi_volume_A3": 12.1}, "nearest_atom_to_that_site_now_A": 2.03, "Ag_to_that_A": 4.34, "over_the_lowest_form_eV": {"r²SCAN": 0.16}}, {"form": "D", "Ag": {"height_A": -2.91, "neighbours_A": {"Cu": [2.53, 2.56, 2.57, 2.58, 2.61, 2.69, 2.69, 2.69, 2.71, 2.73, 2.73, 2.94, 3.06]}, "next_atom_beyond_those_A": 3.71, "Voronoi_volume_A3": 13.7, "from_the_nearest_Cu_site_A": 0.29, "Bader_charge_e": -0.13}, "emptiest_Cu_site_before_it_was_emptied": {"height_A": -1.05, "neighbours_A": {"Cu": [2.44, 2.51, 2.53, 2.54, 2.54, 2.54, 2.57, 2.63, 2.69], "W": [2.64, 2.73, 2.88]}, "next_atom_beyond_those_A": 3.42, "Voronoi_volume_A3": 12.4}, "nearest_atom_to_that_site_now_A": 1.62, "Ag_to_that_A": 2.36, "host_atoms_well_off_their_sites": 1, "over_the_lowest_form_eV": {"r²SCAN": 0.19}}, {"form": "E", "Ag": {"height_A": -3.17, "neighbours_A": {"Cu": [2.52, 2.53, 2.55, 2.58, 2.6, 2.61, 2.61, 2.62, 2.66, 2.66, 2.7]}, "next_atom_beyond_those_A": 3.32, "Voronoi_volume_A3": 13.5, "from_the_nearest_Cu_site_A": 0.15, "Bader_charge_e": -0.16}, "emptiest_Cu_site_before_it_was_emptied": {"height_A": -3.25, "neighbours_A": {"Cu": [2.48, 2.49, 2.49, 2.5, 2.51, 2.52, 2.53, 2.53, 2.54, 2.55, 2.58, 2.62]}, "next_atom_beyond_those_A": 3.52, "Voronoi_volume_A3": 11.4}, "nearest_atom_to_that_site_now_A": 2.4, "Ag_to_that_A": 2.4, "over_the_lowest_form_eV": {"r²SCAN": 0.27}}, {"form": "F", "Ag": {"height_A": -3.13, "neighbours_A": {"Cu": [2.54, 2.55, 2.55, 2.57, 2.59, 2.62, 2.67, 2.67, 2.68, 2.69, 2.73]}, "next_atom_beyond_those_A": 3.33, "Voronoi_volume_A3": 13.9, "from_the_nearest_Cu_site_A": 0.15, "Bader_charge_e": -0.14}, "emptiest_Cu_site_before_it_was_emptied": {"height_A": -3.15, "neighbours_A": {"Cu": [2.49, 2.51, 2.51, 2.51, 2.52, 2.53, 2.53, 2.55, 2.56, 2.56, 2.56, 2.69]}, "next_atom_beyond_those_A": 3.42, "Voronoi_volume_A3": 11.6}, "nearest_atom_to_that_site_now_A": 2.31, "Ag_to_that_A": 2.41, "over_the_lowest_form_eV": {"r²SCAN": 0.28}}, {"form": "G", "Ag": {"height_A": -3.23, "neighbours_A": {"Cu": [2.53, 2.54, 2.54, 2.57, 2.6, 2.61, 2.61, 2.66, 2.67, 2.68, 2.68]}, "next_atom_beyond_those_A": 3.36, "Voronoi_volume_A3": 13.7, "from_the_nearest_Cu_site_A": 0.2, "Bader_charge_e": -0.15}, "emptiest_Cu_site_before_it_was_emptied": {"height_A": -3.25, "neighbours_A": {"Cu": [2.48, 2.49, 2.49, 2.5, 2.51, 2.52, 2.53, 2.53, 2.54, 2.55, 2.58, 2.62]}, "next_atom_beyond_those_A": 3.52, "Voronoi_volume_A3": 11.4}, "nearest_atom_to_that_site_now_A": 2.3, "Ag_to_that_A": 2.3, "over_the_lowest_form_eV": {"r²SCAN": 0.28}}, {"form": "H", "Ag": {"height_A": -3.13, "neighbours_A": {"Cu": [2.54, 2.56, 2.56, 2.58, 2.58, 2.59, 2.63, 2.65, 2.66, 2.67, 2.78]}, "next_atom_beyond_those_A": 3.27, "Voronoi_volume_A3": 13.8, "from_the_nearest_Cu_site_A": 0.15, "Bader_charge_e": -0.15}, "emptiest_Cu_site_before_it_was_emptied": {"height_A": -3.15, "neighbours_A": {"Cu": [2.49, 2.51, 2.51, 2.51, 2.52, 2.53, 2.53, 2.55, 2.56, 2.56, 2.56, 2.69]}, "next_atom_beyond_those_A": 3.42, "Voronoi_volume_A3": 11.6}, "nearest_atom_to_that_site_now_A": 2.39, "Ag_to_that_A": 2.39, "over_the_lowest_form_eV": {"r²SCAN": 0.3}}, {"form": "I", "Ag": {"height_A": -3.24, "neighbours_A": {"Cu": [2.52, 2.56, 2.56, 2.56, 2.57, 2.57, 2.59, 2.63, 2.64, 2.65, 2.72]}, "next_atom_beyond_those_A": 3.37, "Voronoi_volume_A3": 13.5, "from_the_nearest_Cu_site_A": 0.2, "Bader_charge_e": -0.16}, "emptiest_Cu_site_before_it_was_emptied": {"height_A": -3.18, "neighbours_A": {"Cu": [2.48, 2.49, 2.5, 2.51, 2.53, 2.53, 2.54, 2.54, 2.55, 2.56, 2.59, 2.62]}, "next_atom_beyond_those_A": 3.46, "Voronoi_volume_A3": 11.5}, "nearest_atom_to_that_site_now_A": 2.35, "Ag_to_that_A": 2.35, "over_the_lowest_form_eV": {"r²SCAN": 0.39}}, {"form": "J", "Ag": {"height_A": -3.21, "neighbours_A": {"Cu": [2.56, 2.56, 2.57, 2.58, 2.58, 2.59, 2.6, 2.6, 2.62, 2.64, 2.65, 2.67]}, "next_atom_beyond_those_A": 3.51, "Voronoi_volume_A3": 12.4, "from_the_nearest_Cu_site_A": 0.1, "Bader_charge_e": -0.18}, "emptiest_Cu_site_before_it_was_emptied": {"height_A": -3.18, "neighbours_A": {"Cu": [2.48, 2.49, 2.5, 2.51, 2.53, 2.53, 2.54, 2.54, 2.55, 2.56, 2.59, 2.62]}, "next_atom_beyond_those_A": 3.46, "Voronoi_volume_A3": 11.5}, "nearest_atom_to_that_site_now_A": 2.29, "Ag_to_that_A": 4.21, "over_the_lowest_form_eV": {"r²SCAN": 0.49}}], "lowest_form_over_the_lowest_state_of_Ag_here_eV": {"r²SCAN": 0.74, "PBEsol": 0.85, "RPBE": 0.79}, "main_hops": [{"hop": 1, "between_forms": ["F", "H"], "atoms_that_move_A": [["Ag", 2.26]], "Ag_at_the_top": {"height_A": -3.13, "neighbours_A": {"Cu": [2.44, 2.45, 2.47, 2.48, 2.69, 2.7, 2.73, 2.8]}, "next_atom_beyond_those_A": 3.21, "Voronoi_volume_A3": 15.3, "Bader_charge_e": -0.08}, "top_over_its_two_ends_eV": {"r²SCAN": [0.53, 0.52]}, "top_over_the_lowest_form_eV": {"r²SCAN": 0.81}}, {"hop": 2, "between_forms": ["C", "D"], "atoms_that_move_A": [["Cu", 2.25], ["Cu", 0.85]], "Cu_at_the_top": {"height_A": -1.08, "neighbours_A": {"Cu": [2.26, 2.32, 2.36]}, "next_atom_beyond_those_A": 2.6, "Voronoi_volume_A3": 14.5, "Bader_charge_e": -0.08}, "top_over_its_two_ends_eV": {"r²SCAN": [0.66, 0.63]}, "top_over_the_lowest_form_eV": {"r²SCAN": 0.82}}, {"hop": 3, "between_forms": ["A", "E"], "atoms_that_move_A": [["Cu", 2.48], ["Cu", 2.04]], "Cu_at_the_top": {"height_A": -2.27, "neighbours_A": {"Cu": [2.3, 2.3, 2.4, 2.43, 2.56, 2.63], "Ag": [2.76]}, "next_atom_beyond_those_A": 3.02, "Voronoi_volume_A3": 14.4, "Bader_charge_e": 0.07}, "top_over_its_two_ends_eV": {"r²SCAN": [1.01, 0.74]}, "top_over_the_lowest_form_eV": {"r²SCAN": 1.01}}, {"hop": 4, "between_forms": ["I", "E"], "atoms_that_move_A": [["Ag", 2.21]], "Ag_at_the_top": {"height_A": -3.2, "neighbours_A": {"Cu": [2.42, 2.42, 2.45, 2.46, 2.68, 2.73, 2.77, 2.83]}, "next_atom_beyond_those_A": 3.2, "Voronoi_volume_A3": 15.2, "Bader_charge_e": -0.08}, "top_over_its_two_ends_eV": {"r²SCAN": [0.63, 0.75]}, "top_over_the_lowest_form_eV": {"r²SCAN": 1.02}}, {"hop": 5, "between_forms": ["one that isn't listed", "one that isn't listed"], "atoms_that_move_A": [["Cu", 2.42], ["Cu", 2.3]], "Cu_at_the_top": {"height_A": -2.26, "neighbours_A": {"Cu": [2.33, 2.35, 2.4, 2.41, 2.63, 2.71, 2.73, 2.8]}, "next_atom_beyond_those_A": 2.99, "Voronoi_volume_A3": 14.6, "Bader_charge_e": 0.09}, "top_over_the_lowest_form_eV": {"r²SCAN": 1.04}}, {"hop": 6, "between_forms": ["one that isn't listed", "one that isn't listed"], "atoms_that_move_A": [["Cu", 2.53], ["Cu", 2.14]], "Cu_at_the_top": {"height_A": -2.07, "neighbours_A": {"Cu": [2.32, 2.32, 2.38, 2.4, 2.46, 2.47, 2.68, 2.72]}, "next_atom_beyond_those_A": 3.19, "Voronoi_volume_A3": 13.8, "Bader_charge_e": 0.02}, "top_over_the_lowest_form_eV": {"r²SCAN": 1.04}}, {"hop": 7, "between_forms": ["J", "G"], "atoms_that_move_A": [["Cu", 2.42]], "Cu_at_the_top": {"height_A": -3.2, "neighbours_A": {"Cu": [2.32, 2.33, 2.35, 2.35]}, "next_atom_beyond_those_A": 2.66, "Voronoi_volume_A3": 14.3, "Bader_charge_e": 0.06}, "top_over_its_two_ends_eV": {"r²SCAN": [0.59, 0.8]}, "top_over_the_lowest_form_eV": {"r²SCAN": 1.08}}], "lowest_route_along_[-101]": {"hops_in_a_repeat": 37, "repeat_A": {"[-101]": 12.64, "[1-21]": 0.0}, "highest_hop": 7, "migration_barrier_eV": {"r²SCAN": 1.08, "PBEsol": 1.09, "RPBE": 0.82}}, "lowest_route_along_[1-21]": {"hops_in_a_repeat": 10, "repeat_A": {"[-101]": 0.0, "[1-21]": 4.38}, "highest_hop": 2, "migration_barrier_eV": {"r²SCAN": 0.82, "PBEsol": 0.85, "RPBE": 0.68}}}, {"defect": "Ag as an interstitial, or on a site beside an interstitial Cu atom", "not_calculated": "The learned potential put this defect's forms, and any routes that it found, over 1 eV above another's."}], "result": {"in the perfect crystal": {"carried_in_r²SCAN_by": "Ag in place of Cu, with one Cu vacancy", "activation_energy_eV": {"r²SCAN": 1.8, "PBEsol": 1.92, "RPBE": 1.56}}, "along [-101]": {"carried_in_r²SCAN_by": "Ag in place of Cu, with one Cu vacancy", "activation_energy_eV": {"r²SCAN": 1.82, "PBEsol": 1.94, "RPBE": 1.61}}, "along [1-21]": {"carried_in_r²SCAN_by": "Ag in place of Cu, with one Cu vacancy", "activation_energy_eV": {"r²SCAN": 1.56, "PBEsol": 1.7, "RPBE": 1.47}}, "segregation_energy_eV_negative_if_bound": {"r²SCAN": -0.08, "PBEsol": -0.07, "RPBE": -0.16}, "easiest_top_over_the_lowest_state_in_the_perfect_crystal_eV": {"r²SCAN": 1.49, "PBEsol": 1.62, "RPBE": 1.3}, "easiest_direction_less_the_perfect_crystal_eV": {"r²SCAN": -0.24, "PBEsol": -0.22, "RPBE": -0.09}, "agreement": "The methods agree on the sign. In r²SCAN, PBEsol and RPBE the activation energy is lower along the interface. They span 0.15 eV, or 62% of the largest.", "with_the_segregation_energy_counted": {"about": "That difference plus the segregation energy is the change in the activation energy of the flux of Ag, while it's dilute and in equilibrium with the perfect crystal. A strongly bound one soon fills its sites, and then gains less.", "easiest_direction_less_the_perfect_crystal_eV": {"r²SCAN": -0.31, "PBEsol": -0.3, "RPBE": -0.25}, "agreement": "The methods agree on the sign. In r²SCAN, PBEsol and RPBE that flux has a lower activation energy along the interface. They span 0.06 eV, or 19% of the largest."}, "second_code": "On the same structures and the relaxations' k-points, r²SCAN gives the easiest route a migration barrier of 0.79 eV in our DFT code and 0.78 eV in VASP, 1% apart.", "log10_rates": {"about": "The common logarithm of (kT/h) exp(−E/kT), per second, with that activation energy as E. The prefactor is assumed, and entropies and correlation are left out, so it may be off by a few powers of ten.", "at_100_C": {"easiest direction": {"r²SCAN": -8.2, "PBEsol": -10.1, "RPBE": -7.0, "spread": 3.1}, "perfect crystal": {"r²SCAN": -11.4, "PBEsol": -13.0, "RPBE": -8.2, "spread": 4.8}}, "at_400_C": {"easiest direction": {"r²SCAN": 1.5, "PBEsol": 0.4, "RPBE": 2.1, "spread": 1.7}, "perfect crystal": {"r²SCAN": -0.3, "PBEsol": -1.2, "RPBE": 1.5, "spread": 2.7}}}}, "structures": {"of": "Ag in place of Cu, with one Cu vacancy, at the interface, relaxed in r²SCAN", "cell_A": [[0.0, 8.7579, 0.0], [-12.641, 0.0, 0.0], [0.0, 0.7303, 21.6054]], "interface_at_z_A": 10.8, "symbols": "W W W W W W W W W W W W W W W W Cu Cu Cu Cu Cu Cu Cu Cu Cu Cu Cu Cu Cu Cu Cu Cu Cu Cu Cu Cu W W W W W W W W W W W W W W W W W W W W W W W W W W W W W W W W W W W W W W W W W W W W W W W W Cu Cu Cu Cu Cu Cu Cu Cu Cu Cu Cu Cu Cu Cu Cu Cu Cu Cu Cu Cu Cu Cu Cu Cu Cu Cu Cu Cu Cu Cu Cu Cu Cu Cu Cu Cu Cu Cu Cu Cu Cu Cu Cu Cu Cu Cu Cu Cu Cu Cu Cu Cu Cu Cu Cu Cu Cu Cu Cu Cu Cu Cu Cu Cu Cu Cu Cu Cu Cu Cu Cu Cu Cu Cu Cu Cu Cu Cu Cu Cu Cu Cu Cu Cu Cu Cu Cu Cu Cu Cu Cu Cu Cu Cu Cu Cu Cu Cu Ag", "lowest_form_A": [[-3.16, 2.19, 18.68], [-1.58, 4.4, 18.65], [-0.01, 2.21, 18.65], [-11.07, 4.38, 18.68], [-9.49, 2.15, 18.69], [-7.91, 4.32, 18.69], [-6.33, 2.13, 18.69], [-4.74, 4.34, 18.69], [-3.16, 6.56, 18.68], [-1.58, 8.78, 18.65], [-0.01, 6.59, 18.65], [-11.07, 8.76, 18.68], [-9.49, 6.53, 18.69], [-7.91, 8.7, 18.69], [-6.33, 6.51, 18.69], [-4.74, 8.72, 18.69], [-3.97, 3.23, 20.98], [-5.22, 1.21, 20.97], [-1.44, 2.96, 20.85], [-2.72, 0.88, 20.92], [-11.51, 3.06, 20.92], [-0.15, 0.77, 20.85], [-9.02, 3.4, 20.97], [-10.26, 1.04, 20.98], [-6.48, 3.5, 20.92], [-7.76, 1.31, 20.92], [-3.97, 7.61, 20.98], [-5.22, 5.59, 20.97], [-1.44, 7.33, 20.85], [-2.72, 5.25, 20.92], [-11.51, 7.44, 20.92], [-0.15, 5.14, 20.85], [-9.02, 7.78, 20.97], [-10.26, 5.42, 20.98], [-6.48, 7.88, 20.92], [-7.76, 5.69, 20.92], [-11.06, 2.19, 11.91], [-9.49, 4.35, 11.93], [-7.93, 2.15, 11.97], [-6.34, 4.34, 11.96], [-4.74, 2.14, 11.88], [-3.17, 4.37, 11.89], [-1.58, 2.21, 11.92], [0.0, 4.4, 11.92], [-0.0, 2.19, 14.16], [-11.07, 4.37, 14.17], [-9.49, 2.17, 14.18], [-7.91, 4.35, 14.19], [-6.32, 2.15, 14.18], [-4.74, 4.35, 14.16], [-3.17, 2.18, 14.15], [-1.59, 4.38, 14.15], [-1.59, 2.19, 16.42], [-0.01, 4.38, 16.42], [-11.07, 2.18, 16.43], [-9.49, 4.35, 16.44], [-7.9, 2.15, 16.45], [-6.32, 4.34, 16.44], [-4.74, 2.17, 16.43], [-3.17, 4.37, 16.42], [-11.06, 6.57, 11.92], [-9.49, 8.73, 11.94], [-7.91, 6.52, 11.96], [-6.33, 8.71, 11.97], [-4.74, 6.55, 11.91], [-3.16, 8.77, 11.88], [-1.58, 6.58, 11.91], [0.0, 8.77, 11.91], [-0.01, 6.57, 14.16], [-11.07, 8.75, 14.17], [-9.49, 6.54, 14.18], [-7.91, 8.72, 14.19], [-6.32, 6.53, 14.18], [-4.74, 8.74, 14.16], [-3.17, 6.56, 14.15], [-1.59, 8.76, 14.14], [-1.59, 6.57, 16.42], [-0.01, 8.76, 16.42], [-11.07, 6.56, 16.43], [-9.49, 8.73, 16.44], [-7.91, 6.53, 16.45], [-6.32, 8.72, 16.44], [-4.74, 6.54, 16.43], [-3.17, 8.75, 16.42], [-2.69, 1.73, 1.38], [-3.97, 3.98, 1.42], [-0.14, 1.69, 1.35], [-1.42, 3.88, 1.34], [-10.23, 1.79, 1.42], [-11.51, 3.92, 1.38], [-7.72, 1.88, 1.44], [-8.96, 4.04, 1.44], [-5.23, 1.85, 1.45], [-6.48, 4.07, 1.44], [-7.71, 3.28, 3.52], [-8.97, 1.08, 3.51], [-5.2, 3.26, 3.52], [-6.46, 1.09, 3.54], [-2.66, 3.22, 3.44], [-3.93, 1.05, 3.48], [-0.13, 3.2, 3.41], [-1.4, 1.01, 3.41], [-10.23, 3.24, 3.47], [-11.5, 1.03, 3.43], [-6.43, 2.53, 5.61], [-7.69, 0.34, 5.61], [-3.88, 2.5, 5.54], [-5.16, 0.31, 5.58], [-1.36, 2.46, 5.48], [-2.63, 0.28, 5.5], [-11.49, 2.47, 5.49], [-0.11, 0.27, 5.48], [-8.96, 2.52, 5.57], [-10.23, 0.3, 5.53], [-6.45, 4.08, 7.66], [-2.51, 1.67, 7.56], [-3.84, 4.01, 7.62], [-0.08, 1.67, 7.57], [-1.37, 3.84, 7.59], [-10.25, 1.76, 7.58], [-11.52, 3.89, 7.56], [-7.72, 1.85, 7.68], [-8.99, 4.01, 7.62], [-2.86, 2.86, 9.7], [-5.22, 3.61, 9.75], [-1.41, 0.79, 9.7], [-11.5, 0.9, 9.65], [-0.16, 2.97, 9.7], [-9.02, 1.26, 9.7], [-10.26, 3.27, 9.63], [-6.51, 1.47, 9.87], [-7.75, 3.61, 9.76], [-2.69, 6.11, 1.38], [-3.97, 8.36, 1.42], [-0.14, 6.07, 1.34], [-1.42, 8.26, 1.34], [-10.23, 6.17, 1.42], [-11.51, 8.3, 1.38], [-7.72, 6.26, 1.44], [-8.97, 8.42, 1.44], [-5.23, 6.23, 1.44], [-6.48, 8.45, 1.44], [-7.72, 7.66, 3.52], [-8.97, 5.46, 3.5], [-5.2, 7.64, 3.51], [-6.46, 5.46, 3.52], [-2.66, 7.59, 3.44], [-3.93, 5.42, 3.47], [-0.13, 7.58, 3.41], [-1.4, 5.39, 3.41], [-10.24, 7.62, 3.47], [-11.51, 5.41, 3.44], [-6.44, 6.91, 5.59], [-7.7, 4.72, 5.59], [-3.9, 6.86, 5.52], [-5.17, 4.71, 5.58], [-1.37, 6.84, 5.48], [-2.63, 4.66, 5.5], [-11.51, 6.85, 5.5], [-0.12, 4.65, 5.49], [-8.98, 6.9, 5.57], [-10.24, 4.68, 5.53], [-5.15, 6.22, 7.63], [-6.44, 8.36, 7.69], [-2.58, 6.09, 7.56], [-3.8, 8.27, 7.58], [-0.12, 6.04, 7.58], [-1.32, 8.24, 7.57], [-10.26, 6.13, 7.59], [-11.5, 8.27, 7.56], [-7.72, 6.23, 7.66], [-8.98, 8.39, 7.63], [-3.9, 5.54, 9.63], [-5.0, 8.17, 9.76], [-1.46, 5.09, 9.72], [-2.6, 7.48, 9.64], [-11.51, 5.27, 9.65], [-0.11, 7.35, 9.7], [-9.0, 5.65, 9.69], [-10.24, 7.64, 9.64], [-6.39, 5.91, 9.78], [-7.72, 7.99, 9.77], [-5.04, 1.77, 7.84]], "top_of_the_easiest_route_A": [[-3.16, 2.19, 18.68], [-1.58, 4.4, 18.65], [-0.01, 2.21, 18.65], [-11.07, 4.38, 18.68], [-9.49, 2.15, 18.69], [-7.91, 4.32, 18.69], [-6.33, 2.13, 18.69], [-4.74, 4.34, 18.69], [-3.16, 6.56, 18.68], [-1.58, 8.78, 18.65], [-0.01, 6.59, 18.65], [-11.07, 8.76, 18.68], [-9.49, 6.53, 18.69], [-7.91, 8.7, 18.69], [-6.33, 6.51, 18.69], [-4.74, 8.72, 18.69], [-3.97, 3.23, 20.98], [-5.22, 1.21, 20.97], [-1.44, 2.96, 20.85], [-2.72, 0.88, 20.92], [-11.51, 3.06, 20.92], [-0.15, 0.77, 20.85], [-9.02, 3.4, 20.97], [-10.26, 1.04, 20.98], [-6.48, 3.5, 20.92], [-7.76, 1.31, 20.92], [-3.97, 7.61, 20.98], [-5.22, 5.59, 20.97], [-1.44, 7.33, 20.85], [-2.72, 5.25, 20.92], [-11.51, 7.44, 20.92], [-0.15, 5.14, 20.85], [-9.02, 7.78, 20.97], [-10.26, 5.42, 20.98], [-6.48, 7.88, 20.92], [-7.76, 5.69, 20.92], [-11.04, 2.21, 11.86], [-9.51, 4.38, 11.94], [-7.94, 2.14, 11.95], [-6.39, 4.3, 11.91], [-4.78, 2.13, 11.96], [-3.17, 4.35, 11.93], [-1.6, 2.19, 11.92], [-0.01, 4.38, 11.91], [-0.01, 2.19, 14.14], [-11.08, 4.37, 14.16], [-9.5, 2.17, 14.17], [-7.92, 4.34, 14.18], [-6.34, 2.15, 14.19], [-4.76, 4.34, 14.16], [-3.17, 2.16, 14.17], [-1.6, 4.37, 14.16], [-1.59, 2.19, 16.42], [-0.01, 4.38, 16.42], [-11.07, 2.18, 16.43], [-9.49, 4.35, 16.44], [-7.91, 2.15, 16.45], [-6.33, 4.34, 16.44], [-4.75, 2.16, 16.44], [-3.17, 4.36, 16.43], [-11.09, 6.56, 11.93], [-9.52, 8.72, 11.95], [-7.92, 6.53, 11.94], [-6.34, 8.71, 11.95], [-4.75, 6.52, 11.95], [-3.18, 8.73, 11.91], [-1.6, 6.56, 11.9], [-0.02, 8.77, 11.92], [-0.02, 6.56, 14.16], [-11.08, 8.76, 14.16], [-9.5, 6.55, 14.18], [-7.92, 8.72, 14.19], [-6.34, 6.52, 14.18], [-4.76, 8.72, 14.18], [-3.18, 6.55, 14.16], [-1.6, 8.75, 14.16], [-1.59, 6.57, 16.42], [-0.01, 8.76, 16.42], [-11.07, 6.56, 16.43], [-9.49, 8.73, 16.44], [-7.91, 6.53, 16.45], [-6.33, 8.72, 16.44], [-4.75, 6.54, 16.44], [-3.17, 8.74, 16.43], [-2.68, 1.74, 1.38], [-3.96, 3.99, 1.43], [-0.13, 1.71, 1.35], [-1.4, 3.9, 1.35], [-10.22, 1.8, 1.42], [-11.5, 3.93, 1.38], [-7.7, 1.89, 1.44], [-8.95, 4.05, 1.44], [-5.22, 1.86, 1.45], [-6.46, 4.08, 1.44], [-7.68, 3.29, 3.52], [-8.94, 1.09, 3.5], [-5.17, 3.29, 3.53], [-6.43, 1.11, 3.52], [-2.64, 3.24, 3.44], [-3.9, 1.08, 3.48], [-0.1, 3.22, 3.41], [-1.37, 1.03, 3.41], [-10.21, 3.26, 3.46], [-11.48, 1.05, 3.44], [-6.4, 2.54, 5.61], [-7.66, 0.35, 5.58], [-3.86, 2.53, 5.56], [-5.11, 0.36, 5.57], [-1.33, 2.49, 5.47], [-2.58, 0.32, 5.5], [-11.45, 2.5, 5.52], [-0.07, 0.3, 5.48], [-8.94, 2.53, 5.56], [-10.2, 0.34, 5.55], [-5.07, 1.84, 7.66], [-2.52, 1.77, 7.56], [-3.79, 4.01, 7.62], [-0.03, 1.7, 7.57], [-1.28, 3.91, 7.53], [-10.21, 1.81, 7.68], [-11.47, 3.92, 7.57], [-7.72, 1.8, 7.66], [-9.03, 4.05, 7.52], [-3.74, 1.27, 9.67], [-4.89, 3.58, 9.83], [-1.24, 0.88, 9.65], [-2.43, 3.23, 9.62], [-11.38, 0.76, 9.7], [0.08, 2.96, 9.7], [-8.96, 0.96, 9.68], [-6.41, 1.57, 9.79], [-8.8, 3.22, 9.72], [-2.68, 6.12, 1.38], [-3.95, 8.37, 1.42], [-0.14, 6.09, 1.34], [-1.4, 8.28, 1.34], [-10.22, 6.18, 1.41], [-11.5, 8.31, 1.38], [-7.7, 6.27, 1.43], [-8.95, 8.43, 1.44], [-5.22, 6.24, 1.45], [-6.46, 8.46, 1.44], [-7.68, 7.67, 3.5], [-8.95, 5.48, 3.48], [-5.16, 7.67, 3.51], [-6.43, 5.49, 3.52], [-2.64, 7.62, 3.44], [-3.91, 5.45, 3.49], [-0.11, 7.6, 3.41], [-1.38, 5.41, 3.41], [-10.21, 7.65, 3.47], [-11.49, 5.44, 3.42], [-6.38, 6.95, 5.57], [-7.67, 4.76, 5.56], [-3.85, 6.91, 5.54], [-5.14, 4.74, 5.6], [-1.33, 6.87, 5.48], [-2.6, 4.69, 5.5], [-11.46, 6.89, 5.5], [-0.08, 4.68, 5.47], [-8.94, 6.92, 5.54], [-10.22, 4.72, 5.49], [-5.05, 6.29, 7.65], [-6.33, 8.48, 7.65], [-2.51, 6.14, 7.56], [-3.77, 8.4, 7.6], [-0.02, 6.08, 7.56], [-1.25, 8.29, 7.55], [-10.19, 6.14, 7.6], [-11.43, 8.28, 7.59], [-7.63, 6.33, 7.6], [-8.94, 8.38, 7.6], [-3.68, 5.62, 9.66], [-4.99, 8.01, 9.75], [-1.16, 5.23, 9.64], [-2.47, 7.62, 9.61], [-11.1, 5.0, 9.75], [0.07, 7.3, 9.72], [-8.64, 5.54, 9.64], [-10.06, 7.45, 9.67], [-6.2, 5.87, 9.82], [-7.53, 7.88, 9.7], [-6.48, 4.03, 7.9]]}, "run_times": ["search for forms and paths on the learned potential PET-MAD, 16 runs (107 to 184 atoms): 2 to 5,897 s each on 8 vCPUs (AMD EPYC, Intel Xeon).", "search for forms and paths on the learned potential PET-MAD, 2 runs (183 to 185 atoms): 7,390 to 17,303 s each on 16 vCPUs (AMD EPYC, Intel Xeon).", "force constants on the learned potential PET-MAD, from which DFT's optimiser starts, 17 runs (183 to 184 atoms): 59 to 462 s each on 8 vCPUs (AMD EPYC, Intel Xeon).", "r²SCAN relaxations of forms, paths and saddles in our DFT code, 20 runs (183 to 184 atoms): 22 to 370 s each on one H100.", "r²SCAN single point, with a search for lower electronic states, in our DFT code, 20 runs (183 to 184 atoms): 52 to 67 s each on one H100.", "PBEsol stresses of the perfect crystal, for its lattice, in our DFT code (1 atoms): 4 s on 16 vCPUs (AMD EPYC).", "PBEsol single point, with a search for lower electronic states, in our DFT code, 8 runs (183 to 184 atoms): 26 to 33 s each on one H100.", "RPBE stresses of the perfect crystal, for its lattice, in our DFT code (1 atoms): 5 s on 16 vCPUs (AMD EPYC).", "RPBE single point, with a search for lower electronic states, in our DFT code, 8 runs (183 to 184 atoms): 27 to 50 s each on one H100.", "r²SCAN single point, with a search for lower electronic states, in our DFT code, 6 runs (107 to 184 atoms): 30 to 59 s each on one H200.", "PBEsol single point, with a search for lower electronic states, in our DFT code (184 atoms): 24 s on one H200.", "RPBE single point, with a search for lower electronic states, in our DFT code (184 atoms): 25 s on one H200.", "r²SCAN relaxations of forms, paths and saddles in our DFT code, 5 runs (107 to 108 atoms): 112 to 217 s each on 8 vCPUs (AMD EPYC).", "PBEsol single point, with a search for lower electronic states, in our DFT code, 4 runs (107 to 108 atoms): 311 to 349 s each on 8 vCPUs (AMD EPYC).", "RPBE single point, with a search for lower electronic states, in our DFT code, 4 runs (107 to 108 atoms): 305 to 349 s each on 8 vCPUs (AMD EPYC).", "r²SCAN single point, with a search for lower electronic states, in our DFT code (108 atoms): 371 s on 16 vCPUs (AMD EPYC)."]}